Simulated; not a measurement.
{"formula": "Cs3GeF7", "space_group": "P4/mbm", "property": "Bader charges", "method": {"name": "r²SCAN, with Bader's analysis of the density", "program": "our DFT code", "known_error": "In our tests on over 100 crystals, our DFT code's and VASP's mean charges of an element differed by 0.01 e in the median, and by about 0.3 e at most, in perchlorates, where our DFT code's match a calculation with all the electrons."}, "notes": ["Sites are numbered by element in the order of the structure's list, and are given only where an element's atoms differ by 0.05 e or more.", "A Bader charge is not an oxidation state: in a salt it's usually smaller, and in an alloy it also counts how the atoms share the space.", "Our own script averages the atoms' charges, and gives any maximum of the density on a bond between two like atoms of a non-metal or metalloid to those atoms.", "The remaining notes are on the crystal's structure and ground state.", "The gap of a halide in r²SCAN is typically 25 to 35% too narrow, by our tests."], "values": {"mean_charges_e": {"Cs": 0.93, "Ge": 2.79, "F": -0.8}, "charges_of_unlike_sites_e": {"F1": -0.89, "F2": -0.78, "F3": -0.78}, "mean_basin_volumes_Å3": {"Cs": 34.6, "Ge": 5.4, "F": 15.6}}, "structure": {"cell": {"a": 8.349, "c": 6.26}, "sites": [["Cs", "2a", 0, 0, 0], ["Cs", "4h", 0.1924, 0.6924, 0.5], ["Ge", "2d", 0, 0.5, 0], ["F", "2b", 0, 0, 0.5], ["F", "4g", 0.1527, 0.6527, 0], ["F", "8k", 0.3924, 0.8924, 0.2054]], "relaxed_in": "r²SCAN", "starting_structure": "a measured one from the Crystallography Open Database"}, "ground_state": {"method": "r²SCAN", "program": "our DFT code", "energy_above_hull_meV_per_atom": 0, "magnetic_order": "none"}, "run_times": {"this_property": ["Our DFT code, r²SCAN single point with Bader charges (22 atoms, 96 k-points): 29 s on 4 vCPUs (AMD EPYC)."]}}